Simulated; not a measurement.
{"material": "amorphous Al₀.₇Y₀.₃O₀.₉₁N₀.₃₉ on 4H-SiC", "family": "amorphous insulators on GaN and silicon carbide", "design": {"channel": "4H-SiC", "host": "Al", "guest": "Y", "share": 0.3, "nitrogen": 0.3}, "what": "one cell of amorphous Al₀.₇Y₀.₃O₀.₉₁N₀.₃₉", "formula": "Al37Y16N21O48", "method": "Quenched from the melt with the learned potential PET-MAD, which also gave the vibrations, and relaxed with its cell in r²SCAN (our DFT code). The gap with vibrations is from one snapshot, so its difference from the gap at rest is noisy. A gap is at Γ. It passes over one filled level for every 20 anions, and up to as many empty ones that are spread over fewer than ten atoms. The optical permittivity is from r²SCAN in VASP.", "check_against_measurements": {"summary": "Barriers for holes were compared with 18 photoemission values from three groups, mostly of simple oxides on GaN. A change of insulator within one group's values was 0.63 eV off, against 1.03 eV for predicting no change, but among the metal oxides alone it was hardly better than predicting no change. Barriers for electrons failed the same check (1.6 eV off, no better than no change), and oxynitrides, the interface's own dipole and the other properties are unchecked.", "properties": {"barrier for holes": {"bar": "missed, with an error in a change of 0.63 eV, where 0.5 was allowed and predicting no change gives 1.03", "least_change_taken_as_resolved": "0.65 eV"}}, "failed": {"barrier for electrons": "an error in a change of 1.63 eV, against a bar of 0.50 and 1.60 for predicting no change"}}, "known_limit": "Against 12 measured cases on GaN and SiC, ten of this method's conduction edges were within about 0.8 eV, as often high as low. MgO's was about 3 eV too low, and that of an oxide of Al and Ti 1.5 eV too high. So a change in the barrier for electrons between insulators was no better than predicting none.", "caveats": ["By our own rule, a cell is partly crystallised if its cations' strongest Bragg peak is over half a perfect crystal's. Glassy ones have 0.15 to 0.4 of it, and some lie between.", "The hybrid's gaps of these glasses can miss those of real films by about 2 eV either way. Silica's is 9.9 eV against a measured 8.9 (Afanas'ev and Stesmans, 2000), and MgO's barriers on GaN are 2.3 eV for holes and 0.1 for electrons, against a measured 1.2 and 2.8 (Supardan and colleagues, 2019)."], "quench_ps": 13.8, "partly_crystallised": false, "gap_ev": {"r2scan": 3.224, "hse06": 4.025, "dielectric_dependent_pbe0": 4.997, "dielectric_dependent_pbe0_with_vibrations": 4.854}, "cations": {"Al": {"anions_around": 4.081, "median_bond_angstrom": 1.826}, "Y": {"anions_around": 6.0, "median_bond_angstrom": 2.299}}, "largest_force_left_ev_angstrom": 0.052, "structure_from_learned_potential": {"lattice_angstrom": [[11.616, 0.0, 0.0], [0.0, 11.616, 0.0], [0.0, 0.0, 11.616]], "sites_fractional": [["Y", 0.737, 0.175, 0.8936], ["O", 0.0191, 0.6019, 0.4991], ["N", 0.1713, 0.789, 0.0212], ["O", 0.5768, 0.514, 0.2533], ["N", 0.0625, 0.9694, 0.8628], ["O", 0.3693, 0.2148, 0.3885], ["O", 0.8921, 0.115, 0.0131], ["Al", 0.4122, 0.3406, 0.3145], ["N", 0.5864, 0.9113, 0.0698], ["Y", 0.3273, 0.2251, 0.0062], ["O", 0.9331, 0.4635, 0.2669], ["N", 0.3793, 0.8752, 0.9307], ["N", 0.5223, 0.5123, 0.6989], ["N", 0.4935, 0.4304, 0.4573], ["Al", 0.5105, 0.6518, 0.2511], ["O", 0.559, 0.2945, 0.2785], ["Al", 0.897, 0.8424, 0.1794], ["Al", 0.3523, 0.9295, 0.6299], ["Y", 0.2349, 0.3032, 0.7287], ["Y", 0.6417, 0.9174, 0.7436], ["O", 0.4168, 0.0822, 0.1278], ["Al", 0.7592, 0.7115, 0.3577], ["Y", 0.9018, 0.7025, 0.8821], ["Al", 0.6263, 0.885, 0.2168], ["Al", 0.3338, 0.1839, 0.5338], ["Y", 0.8833, 0.471, 0.4683], ["Al", 0.714, 0.5662, 0.9703], ["O", 0.2498, 0.8523, 0.7259], ["N", 0.428, 0.2547, 0.6509], ["Al", 0.1383, 0.1078, 0.8448], ["Al", 0.9749, 0.3132, 0.2504], ["Al", 0.1494, 0.965, 0.4911], ["Y", 0.3278, 0.8722, 0.1166], ["O", 0.0746, 0.7319, 0.7853], ["Y", 0.519, 0.7339, 0.9636], ["Y", 0.1278, 0.6057, 0.6505], ["Al", 0.3523, 0.8035, 0.4126], ["N", 0.1034, 0.0431, 0.1166], ["O", 0.1294, 0.288, 0.2754], ["O", 0.3737, 0.3909, 0.8761], ["Al", 0.8803, 0.8537, 0.5822], ["N", 0.7152, 0.7211, 0.9849], ["Al", 0.1175, 0.6441, 0.0668], ["N", 0.0316, 0.9014, 0.5845], ["Y", 0.4196, 0.6744, 0.6823], ["O", 0.1004, 0.0804, 0.3954], ["Al", 0.4924, 0.3923, 0.6055], ["N", 0.153, 0.4655, 0.775], ["O", 0.8845, 0.3096, 0.8176], ["N", 0.6304, 0.326, 0.8271], ["Al", 0.374, 0.5369, 0.442], ["Al", 0.8078, 0.0996, 0.1515], ["O", 0.4377, 0.7078, 0.1319], ["Al", 0.0908, 0.875, 0.7295], ["Al", 0.0408, 0.1777, 0.0523], ["N", 0.9686, 0.5942, 0.0301], ["O", 0.7535, 0.3434, 0.3985], ["O", 0.8131, 0.8365, 0.4332], ["O", 0.8385, 0.7515, 0.6876], ["Al", 0.1186, 0.2366, 0.419], ["O", 0.7541, 0.4839, 0.0949], ["O", 0.2973, 0.5859, 0.5627], ["Al", 0.9442, 0.2083, 0.7181], ["Al", 0.5342, 0.202, 0.7613], ["O", 0.9917, 0.3169, 0.0976], ["O", 0.2019, 0.8265, 0.4281], ["O", 0.0893, 0.1807, 0.7188], ["O", 0.786, 0.4433, 0.6277], ["Al", 0.7502, 0.9696, 0.3756], ["Al", 0.5491, 0.0634, 0.0471], ["Y", 0.0616, 0.7223, 0.3593], ["O", 0.9783, 0.3025, 0.4242], ["O", 0.3071, 0.4516, 0.3408], ["O", 0.6748, 0.1552, 0.0871], ["O", 0.4126, 0.6667, 0.3695], ["Al", 0.7704, 0.4027, 0.7724], ["O", 0.325, 0.65, 0.8474], ["O", 0.3789, 0.3422, 0.1529], ["Al", 0.7371, 0.8695, 0.0157], ["O", 0.6541, 0.1231, 0.7058], ["Al", 0.768, 0.0994, 0.6094], ["O", 0.6005, 0.9683, 0.3435], ["O", 0.6319, 0.745, 0.279], ["Y", 0.586, 0.3841, 0.1142], ["O", 0.4631, 0.9771, 0.7187], ["O", 0.5604, 0.5246, 0.9659], ["O", 0.7435, 0.6023, 0.4558], ["Y", 0.1992, 0.4454, 0.1948], ["N", 0.9124, 0.8694, 0.0211], ["Al", 0.8821, 0.5531, 0.1538], ["O", 0.7474, 0.9663, 0.8959], ["N", 0.7795, 0.9459, 0.2125], ["Al", 0.5204, 0.4421, 0.8405], ["N", 0.5095, 0.1235, 0.9053], ["Al", 0.8451, 0.2186, 0.4191], ["O", 0.8677, 0.6962, 0.2437], ["O", 0.5777, 0.744, 0.7569], ["N", 0.2906, 0.0319, 0.5342], ["O", 0.2067, 0.2722, 0.5367], ["N", 0.7904, 0.5436, 0.8361], ["O", 0.7673, 0.9504, 0.6143], ["O", 0.8728, 0.0896, 0.7785], ["O", 0.7562, 0.0977, 0.4519], ["Al", 0.2543, 0.7881, 0.8798], ["Al", 0.9051, 0.9972, 0.901], ["Al", 0.0732, 0.9144, 0.0199], ["Al", 0.0337, 0.0443, 0.2602], ["O", 0.3813, 0.8956, 0.297], ["Al", 0.6203, 0.408, 0.3679], ["O", 0.4154, 0.816, 0.55], ["N", 0.1402, 0.2341, 0.943], ["Y", 0.4455, 0.0662, 0.3148], ["O", 0.1382, 0.6311, 0.2216], ["O", 0.0071, 0.8898, 0.273], ["Y", 0.028, 0.4207, 0.9358], ["Y", 0.7087, 0.6146, 0.6643], ["Al", 0.4042, 0.0094, 0.8555], ["O", 0.2888, 0.1056, 0.8327], ["N", 0.9025, 0.1608, 0.2643], ["Al", 0.2654, 0.5093, 0.8846], ["N", 0.1916, 0.5105, 0.018], ["O", 0.8696, 0.2087, 0.587]]}, "structure_after_r2scan": {"lattice_angstrom": [[11.596, 0.013, -0.027], [0.013, 11.506, 0.0], [-0.027, 0.0, 11.701]], "sites_fractional": [["Y", 0.7363, 0.1744, 0.8921], ["O", 0.0193, 0.6018, 0.4996], ["N", 0.1738, 0.7883, 0.0218], ["O", 0.5739, 0.5127, 0.2542], ["N", 0.0632, 0.9692, 0.8653], ["O", 0.3675, 0.2122, 0.3895], ["O", 0.8917, 0.1167, 0.0144], ["Al", 0.4098, 0.3433, 0.3197], ["N", 0.5877, 0.9126, 0.0702], ["Y", 0.3278, 0.2309, 0.0026], ["O", 0.9334, 0.4635, 0.2688], ["N", 0.3806, 0.8772, 0.9322], ["N", 0.521, 0.5134, 0.6982], ["N", 0.4909, 0.4314, 0.4559], ["Al", 0.5099, 0.6533, 0.2525], ["O", 0.556, 0.2903, 0.2822], ["Al", 0.8975, 0.8409, 0.179], ["Al", 0.3502, 0.9296, 0.6329], ["Y", 0.2352, 0.3025, 0.7254], ["Y", 0.6448, 0.917, 0.7418], ["O", 0.4173, 0.0858, 0.1186], ["Al", 0.7598, 0.7091, 0.3563], ["Y", 0.9001, 0.701, 0.884], ["Al", 0.6276, 0.8851, 0.2157], ["Al", 0.3319, 0.1814, 0.5336], ["Y", 0.8837, 0.4706, 0.4697], ["Al", 0.7139, 0.5634, 0.9718], ["O", 0.2499, 0.8484, 0.7286], ["N", 0.4275, 0.2543, 0.6479], ["Al", 0.1386, 0.1087, 0.8462], ["Al", 0.9761, 0.313, 0.2517], ["Al", 0.1468, 0.9635, 0.494], ["Y", 0.3296, 0.8769, 0.1178], ["O", 0.0724, 0.7312, 0.7878], ["Y", 0.5181, 0.7321, 0.9646], ["Y", 0.128, 0.6091, 0.6506], ["Al", 0.3541, 0.8125, 0.4114], ["N", 0.1026, 0.0423, 0.1183], ["O", 0.1298, 0.2852, 0.2778], ["O", 0.3752, 0.3894, 0.8751], ["Al", 0.8801, 0.8514, 0.5819], ["N", 0.7141, 0.7193, 0.987], ["Al", 0.119, 0.6427, 0.0662], ["N", 0.0319, 0.897, 0.5871], ["Y", 0.4183, 0.6774, 0.6839], ["O", 0.097, 0.0781, 0.3973], ["Al", 0.4901, 0.3938, 0.6034], ["N", 0.1538, 0.4665, 0.7743], ["O", 0.8849, 0.3083, 0.817], ["N", 0.6319, 0.3252, 0.8207], ["Al", 0.3721, 0.5415, 0.4414], ["Al", 0.8077, 0.1008, 0.1509], ["O", 0.4388, 0.7101, 0.1335], ["Al", 0.09, 0.8745, 0.7322], ["Al", 0.0416, 0.1778, 0.0544], ["N", 0.9695, 0.5926, 0.0311], ["O", 0.7525, 0.3431, 0.3981], ["O", 0.815, 0.8342, 0.4321], ["O", 0.8353, 0.7532, 0.6896], ["Al", 0.118, 0.2348, 0.4201], ["O", 0.754, 0.4813, 0.096], ["O", 0.2976, 0.5862, 0.5637], ["Al", 0.9421, 0.2045, 0.7182], ["Al", 0.5349, 0.2019, 0.7572], ["O", 0.9948, 0.3188, 0.1003], ["O", 0.2021, 0.8274, 0.4262], ["O", 0.0882, 0.1807, 0.7213], ["O", 0.7892, 0.4445, 0.6286], ["Al", 0.7519, 0.968, 0.3739], ["Al", 0.55, 0.0645, 0.042], ["Y", 0.0636, 0.7195, 0.358], ["O", 0.978, 0.3017, 0.4245], ["O", 0.3039, 0.4554, 0.3415], ["O", 0.6737, 0.1581, 0.0873], ["O", 0.4121, 0.6721, 0.3689], ["Al", 0.7713, 0.4019, 0.771], ["O", 0.3277, 0.6496, 0.8496], ["O", 0.378, 0.3425, 0.1563], ["Al", 0.7368, 0.8685, 0.0158], ["O", 0.653, 0.1216, 0.7002], ["Al", 0.7641, 0.0998, 0.6025], ["O", 0.6023, 0.9676, 0.3417], ["O", 0.6329, 0.7443, 0.2781], ["Y", 0.584, 0.3822, 0.1177], ["O", 0.4632, 0.9754, 0.7197], ["O", 0.561, 0.5209, 0.9659], ["O", 0.7409, 0.5996, 0.4537], ["Y", 0.1991, 0.4427, 0.1932], ["N", 0.9123, 0.8693, 0.0217], ["Al", 0.8829, 0.5512, 0.1542], ["O", 0.7467, 0.9652, 0.8971], ["N", 0.7812, 0.9465, 0.2128], ["Al", 0.522, 0.4412, 0.8387], ["N", 0.5144, 0.1235, 0.9007], ["Al", 0.8456, 0.218, 0.4166], ["O", 0.8673, 0.6944, 0.2428], ["O", 0.5782, 0.7439, 0.7582], ["N", 0.2805, 0.0333, 0.5457], ["O", 0.2058, 0.2737, 0.536], ["N", 0.7882, 0.5428, 0.8371], ["O", 0.7675, 0.9503, 0.6096], ["O", 0.8725, 0.0867, 0.7815], ["O", 0.7546, 0.0987, 0.4477], ["Al", 0.2563, 0.7885, 0.8827], ["Al", 0.9052, 0.9966, 0.904], ["Al", 0.0741, 0.9134, 0.0212], ["Al", 0.0347, 0.0427, 0.2609], ["O", 0.3817, 0.9079, 0.2977], ["Al", 0.6193, 0.4084, 0.3692], ["O", 0.4142, 0.8185, 0.55], ["N", 0.1399, 0.2342, 0.9453], ["Y", 0.4584, 0.0802, 0.3016], ["O", 0.1383, 0.6293, 0.2198], ["O", 0.0081, 0.8868, 0.2724], ["Y", 0.0289, 0.4197, 0.9349], ["Y", 0.7067, 0.6146, 0.6655], ["Al", 0.4059, 0.0107, 0.8546], ["O", 0.2896, 0.1075, 0.8342], ["N", 0.9028, 0.1612, 0.2639], ["Al", 0.2663, 0.5087, 0.8837], ["N", 0.1941, 0.5085, 0.0168], ["O", 0.8696, 0.2063, 0.5866]]}, "run_times": ["r²SCAN and HSE06 on the channel's crystal in our DFT code (8 atoms): 8 s on 16 vCPUs (Intel Xeon).", "melt, quench and vibrations of the glass with PET-MAD, 6 runs (122 atoms): 3,334 to 5,099 s each on 4 vCPUs (AMD EPYC).", "r²SCAN relaxation of the glass in our DFT code, 6 runs (122 atoms): 118 to 398 s each on 16 vCPUs (AMD EPYC, Intel Xeon).", "levels of the glass in our DFT code, once with HSE06 and twice with dielectric-dependent PBE0, 6 runs (122 atoms): 185 to 794 s each on 16 vCPUs (AMD EPYC, Intel Xeon).", "melt and quench of the insulator on the channel with PET-MAD, 10 runs (294 atoms): 912 to 1,778 s each on 16 vCPUs (AMD EPYC, Intel Xeon).", "r²SCAN relaxation of the stack in our DFT code, 10 runs (390 atoms): 151 to 631 s each on 16 vCPUs (AMD EPYC, Intel Xeon)."]}